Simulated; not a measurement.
{"formula": "KDyP4O12", "space_group": "C2/c", "property": "Bader charges", "method": {"name": "r²SCAN, with Bader's analysis of the density", "program": "our DFT code", "known_error": "In our tests on ten compounds of lanthanides with 4f in the core, our DFT code's charge on the lanthanide was 0.03 to 0.08 e higher than VASP's, and no other element's differed by more."}, "notes": ["Sites are numbered by element in the order of the structure's list, and are given only where an element's atoms differ by 0.05 e or more.", "A Bader charge is not an oxidation state: in a salt it's usually smaller, and in an alloy it also counts how the atoms share the space.", "Our own script averages the atoms' charges, and gives any maximum of the density on a bond between two like atoms of a non-metal or metalloid to those atoms.", "The remaining notes are on the crystal's structure and ground state.", "Dy is calculated as trivalent, with its 4f electrons held in the core, so their moment and levels are left out. Its PAW file is pslibrary's, regenerated with an added f projector that was set by agreement with VASP.", "The gap in r²SCAN is usually too narrow, but the 4f levels that are left out, above all Pr's and Tb's, can really lie inside a wide gap, and make the real one narrower still."], "values": {"mean_charges_e": {"K": 0.9, "Dy": 2.38, "P": 3.88, "O": -1.57}, "charges_of_unlike_sites_e": {"O1": -1.54, "O2": -1.61, "O3": -1.61, "O4": -1.55, "O5": -1.55, "O6": -1.54}, "mean_basin_volumes_Å3": {"K": 20.6, "Dy": 12.9, "P": 2.8, "O": 15.7}}, "structure": {"cell": {"a": 7.808, "b": 12.318, "c": 10.427, "beta": 111.04}, "sites": [["K", "4e", 0, 0.1838, 0.25], ["Dy", "4e", 0, 0.8808, 0.25], ["P", "8f", 0.0427, 0.3283, 0.9976], ["P", "8f", 0.2193, 0.4767, 0.4396], ["O", "8f", 0.0567, 0.2418, 0.601], ["O", "8f", 0.068, 0.4288, 0.9105], ["O", "8f", 0.0982, 0.3707, 0.4324], ["O", "8f", 0.1455, 0.0107, 0.4177], ["O", "8f", 0.2132, 0.3, 0.1146], ["O", "8f", 0.2195, 0.0284, 0.6789]], "relaxed_in": "r²SCAN", "starting_structure": "a measured one from the Crystallography Open Database"}, "ground_state": {"method": "r²SCAN", "program": "our DFT code", "energy_above_hull_meV_per_atom": 0, "magnetic_order_without_4f_moments": "none"}, "run_times": {"this_property": ["Our DFT code, r²SCAN single point with Bader charges (36 atoms, 100 k-points): 33 s on 16 vCPUs (AMD EPYC)."]}}